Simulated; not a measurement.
{"formula": "Mn2NiGe2", "space_group": "Pmc2_1", "property": "magnetic ground state among collinear orders", "method": {"name": "r²SCAN", "program": "dft", "known_error": "On metals of V to Ni other than oxides and halides in our tests, it told rightly whether a magnet has a net moment or is an antiferromagnet in 82 of 96, made strong magnets' net moments 14% too large on average, and gave moments to 13 of 22 that have no magnetic order. Its competing phases and elements may have used any of our builds. Put on one zero, their energies agreed within 0.13 meV per atom in nine of ten, but about one magnetic run in fifty ended in another state."}, "notes": ["The moments are spins alone, and a site's is that within a sphere whose radius is about 0.4 of its atom's shortest bond.", "A label such as Mn1 counts that element's sites, in the structure's order.", "Plain r²SCAN's moments in the antiferromagnetic metals that we tested were about right where the measured ones are large, but 1 to 2 μB too high where those are about 2 μB or less. Plain r²SCAN also gives moments, small or large, to many metals that have no magnetic order.", "r²SCAN's large moments on Mn made several metals' volumes over 5% too large in our tests."], "caution": "Some of these results are doubtful; see the notes after them.", "values": {"magnetic_order": "antiferromagnetic", "kind_of_order_is_decided_in_this_method": true, "net_moment_μB_per_formula_unit": 0.0, "site_moments_μB": {"Mn1": [3.19, -3.19], "Mn2": [3.15, -3.15], "Ni": [0.24, -0.24]}, "list_of_orders": [{"order": "the ground state's order (spins opposed in all of the Mn1–Mn1 pairs at 2.56 Å, none of the Mn1–Mn2 pairs at 2.70 Å and all of the Mn2–Mn2 pairs at 3.33 Å)", "energy_meV_per_magnetic_atom": -59}, {"order": "spins opposed in all of the Mn1–Mn1 pairs at 2.56 Å, none of the Mn1–Mn2 pairs at 2.70 Å and none of the Mn2–Mn2 pairs at 3.33 Å", "energy_meV_per_magnetic_atom": -23}, {"order": "spins opposed in none of the Mn1–Mn1 pairs at 2.56 Å, none of the Mn1–Mn2 pairs at 2.70 Å and all of the Mn2–Mn2 pairs at 3.33 Å", "energy_meV_per_magnetic_atom": -17.8}, {"order": "parallel spins", "energy_meV_per_magnetic_atom": 0}]}, "structure": {"cell": {"a": 3.932, "b": 7.148, "c": 5.104}, "sites": [["Mn", "2a", 0, 0.0105, 0], ["Mn", "2a", 0, 0.3509, 0.2293], ["Ni", "2b", 0.5, 0.455, 0.5051], ["Ge", "2a", 0, 0.3093, 0.7348], ["Ge", "2b", 0.5, 0.1455, 0.262]], "relaxed_in": "r²SCAN", "starting_structure": "a calculated one from the Open Quantum Materials Database"}, "ground_state": {"method": "r²SCAN", "program": "dft", "energy_above_hull_meV_per_atom": 144}, "notes_on_the_results": {"notes": ["By their coarse meshes of k-points, the list's energies can be several meV off.", "The crystal's relaxation began in space group Pmma with 10 atoms in the primitive cell, and didn't keep that symmetry.", "Spins are opposed in all of the Mn1–Mn1 pairs at 2.56 Å and in none of the Mn1–Mn2 pairs at 2.70 Å. The spins form (001) layers 1.2 to 1.4 Å apart, two up and two down.", "This is the lowest state found from 39 collinear starts. The list's distances and energies, per Mn, are from rougher runs with fewer k-points, on one structure close to the final one. With the two compared states relaxed and with the full k-points, this state lies 34 meV per Mn below parallel spins. In the list, the lowest state with parallel spins has a net 6.0 μB per formula unit, and the compared run has 5.6. The list leaves out further states, from −9.4 up."]}}